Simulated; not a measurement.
{"formula": "Pd9Ga2Bi", "space_group": "P4/mmm", "property": "optical response and colour of a metal", "method": {"name": "r²SCAN", "program": "dft", "known_error": "In our tests on 21 metals, its reflectance near 633 nm missed the measured one by 4 percentage points in the median, but by 19 to 28 in copper, TiN and AuAl₂, and in an earlier test by 38 in VN."}, "notes": ["The spectrum is that of independent particles, without local fields or spin–orbit coupling. The free electrons' damping isn't calculated, but taken as 0.1 eV. The transitions between bands are smeared by 0.1 eV, and their lifetimes, which would smooth peaks and dips, are left out.", "A reflectance is a flat surface's at normal incidence, and the colour is that of its mirror reflection in daylight. They and ε are means over polarisations. The film is free-standing and has that mean ε, and the sunlight is AM1.5G. The sphere is far smaller than the wavelength, and a value for a range is a mean over photon energy.", "The lowest plasmon is taken as the first energy at which ε₁ rises through zero with an ε₂ under 2, or under 5 if that zero is sharp."], "values": {"unscreened_plasma_energy_of_free_electrons_eV": 3.13, "least_unscreened_plasma_energy_over_polarisations_eV": 3.07, "polarisation_of_plasmon_and_onset": "none, as they are those of the mean ε", "lowest_plasmon_eV": null, "interband_onset_eV": null, "reflectance_percent": {"450 nm": 64, "550 nm": 65, "633 nm": 66, "650 nm": 67}, "permittivity_at_633_nm": {"ε1": -8.5, "ε2": 35}, "interband_ε2": {"0.5 eV": 43, "0.75 eV": 39, "1 eV": 35, "1.25 eV": 44, "1.5 eV": 51, "2 eV": 33, "3 eV": 14, "5 eV": 5.4}, "plasmonic_quality_−ε1/ε2_at_633_nm": 0.25, "colour_CIELAB": {"L*": 85, "a*": 0, "b*": 1, "C*": 1}, "sunlight_absorbed_by_an_opaque_piece_percent": 36, "daylight_through_a_10_nm_film_percent": 14, "width_of_hyperbolic_range_eV": 0.0, "absorption_of_a_small_sphere_in_water_um2_per_um3": {"400 to 700 nm": 12, "700 to 1350 nm": 2.7}, "mean_interband_ε2_from_800_to_2500_nm": 41}, "structure": {"cell": {"a": 3.981, "c": 11.731}, "sites": [["Pd", "1a", 0, 0, 0], ["Pd", "2e", 0, 0.5, 0.5], ["Pd", "2g", 0, 0, 0.3395], ["Pd", "4i", 0, 0.5, 0.1808], ["Ga", "2h", 0.5, 0.5, 0.3438], ["Bi", "1c", 0.5, 0.5, 0]], "relaxed_in": "r²SCAN", "starting_structure": "a calculated one from the Alexandria database"}, "ground_state": {"method": "r²SCAN", "program": "dft", "energy_above_hull_meV_per_atom": 32, "magnetic_order": "none"}, "notes_on_the_results": {"notes": ["The free electrons' plasma energy is 3.13 eV (3.2 across c and 3.1 along c). The mean ε₁ first rises through zero at 0.48 eV, but with an ε₂ of 52 that is too damped to count as a plasmon. The mean ε has no plasmon up to 24 eV.", "Up to 8 eV, the mean ε₂ of the transitions between bands has a local peak of 51 at 1.5 eV. It is already over 1 at 0.3 eV, the lowest energy that is looked at, so no onset is given.", "At 633 nm, depending on the polarisation, it reflects 65% across c and 69% along c, a contrast of 4 points.", "The absorption of a small sphere of it in water has no strong, clear peak between 0.5 and 5 eV, but rises to 87 μm² per μm³ by 5 eV. The sphere's plasmon needs ε₁ near −3.5 and a small ε₂.", "From 1.61 eV to 1.76 eV, ε₁ is negative for one polarisation and positive for another, and that is the widest of several such stretches. But to count as hyperbolic it has to be larger in size than ε₂ in both, and no such range is 0.05 eV wide. Within that stretch it comes nearest at 1.69 eV, where ε is −6.0 + 46i across c and 6.2 + 50i along c."]}, "run_times": {"this_property": ["r²SCAN single point with independent-particle optics (12 atoms, 324 k-points, 162-point k-mesh for the optics, 205 bands, k·p interpolation between the k-points): 1.9 min on 4 vCPUs (AMD EPYC)."]}}